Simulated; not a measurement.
{"formula": "Rb2CrNpS4", "space_group": "P2/m", "property": "relaxed structure and formation energy", "method": {"name": "r²SCAN+rVV10", "program": "dft", "known_error": "On compounds of Pa to Cm in our tests, with or without rVV10, it missed over 50 measured formation enthalpies by 0.07 to 0.08 eV per atom and 147 volumes by 2.2% on average."}, "notes": ["A learned potential took the relaxation's first steps, and DFT finished it. No distortion of lower symmetry was looked for, except any that an order of spins or orbitals brings, so the crystal may be unstable against one.", "The values with spin–orbit coupling rest on a further run, with no atom moved and the spins started along c. All the others leave it out. With Pa to Cm we haven't tested the coupling's effect on the formation energy against measurement, and it can differ much between functionals and between programs.", "The hull is built from a list of measured and predicted phases of these elements, in the same method. Most of those were relaxed by a learned potential and then loosely by DFT, which in a few left the potential's cell as it was.", "In our tests the cohesive energies of 22 transition metals missed by 0.4 eV per atom on average, and a compound carries its elements' errors in proportion.", "In our tests the cohesive energies of Th to Cm missed by up to 1 eV per atom.", "A label such as Rb1 counts that element's sites, in the structure's order.", "The formation energy is relative to bcc Rb, antiferromagnetic bcc Cr, α-Np and orthorhombic S₈.", "Our list of phases has no other structure of this formula, so none was compared.", "A partly filled 5f shell has several states in r²SCAN, and a calculation can end in one that is up to 0.1 eV per atom above the lowest, with another gap and another ranking of the magnetic orders.", "The moments on neptunium are the spins alone, without the orbital moment, which opposes the spin and is usually as large or larger. The real moments on neptunium, and their order, may be quite different, or they may vanish.", "Neptunium has no stable isotope, so this crystal is radioactive.", "Its two gaps alone don't show whether spin–orbit coupling has inverted the bands.", "Without a U, r²SCAN+rVV10 can turn an insulating sulfide or selenide with moments into a metal, as r²SCAN did GaV₄S₈ in our tests, though most such metals had no gap in HSE06 either.", "r²SCAN+rVV10 can give a metal moments that are too large, or that the real one lacks, and can choose the wrong order."], "caution": "Some of these results are doubtful; see the notes after them.", "structure": {"cell": {"a": 6.723, "b": 3.929, "c": 7.918, "beta": 106.97}, "sites": [["Rb", "1a", 0, 0, 0], ["Rb", "1e", 0.5, 0.5, 0], ["Cr", "1f", 0, 0.5, 0.5], ["Np", "1g", 0.5, 0, 0.5], ["S", "2m", 0.2031, 0, 0.6806], ["S", "2n", 0.2443, 0.5, 0.3105]], "relaxed_in": "r²SCAN+rVV10", "before_relaxation": {"source": "a calculated one from the Alexandria database", "space_group": "P2/m", "cell": {"a": 6.63, "b": 4.003, "c": 7.964, "beta": 106.84}, "sites": [["Rb", "1a", 0, 0, 0], ["Rb", "1e", 0.5, 0.5, 0], ["Cr", "1f", 0, 0.5, 0.5], ["Np", "1g", 0.5, 0, 0.5], ["S", "2m", 0.2126, 0, 0.678], ["S", "2n", 0.2527, 0.5, 0.313]]}}, "values": {"formation_energy_eV_per_atom": -1.504, "energy_above_hull_meV_per_atom": 78, "cohesive_energy_eV_per_atom": 4.33, "band_gap_eV": 0.0, "states_at_fermi_level_per_eV_per_atom": 0.25, "unenhanced_sommerfeld_coefficient_mJ_per_K2_per_mol_of_atoms": 0.6, "density_g_per_cm3": 4.88, "volume_Å3_per_atom": 25.0, "magnetic_order": "ferromagnetic", "kind_of_order_is_decided_in_this_method": false, "net_moment_μB_per_formula_unit": 7.0, "formation_energy_with_spin_orbit_eV_per_atom": -1.487, "band_gap_with_spin_orbit_eV": 0.17, "dimensions_of_bonding": 3, "is_polar": false, "nearest_neighbours_Å": {"Cr–S": 2.53, "Np–S": 2.75, "Rb–S": 3.2}, "neighbours": {"Rb1": "6 S (4 at 3.20 and 2 at 3.21 Å)", "Rb2": "6 S (4 at 3.36 and 2 at 3.39 Å)", "Cr": "6 S (2 at 2.53 and 4 at 2.57 Å) [CrS₆ octahedron, angles 81 to 99°]", "Np": "6 S (4 at 2.75 and 2 at 2.77 Å) [NpS₆ octahedron, angles 81 to 99°]", "S1": "2 Cr at 2.57 Å, 1 Np at 2.77 Å and 3 Rb (1 at 3.21 and 2 at 3.36 Å)", "S2": "1 Cr at 2.53 Å, 2 Np at 2.75 Å and 3 Rb (2 at 3.20 and 1 at 3.39 Å)"}, "shortest_distances_of_other_pairs_Å": {"Rb–Rb": 3.89, "Cr–Np": 3.89, "Cr–Cr": 3.93, "Np–Np": 3.93}, "lowest_mixture_of_other_formulas": [{"formula": "RbCrS2", "space_group": "R-3m", "share_of_atoms": 0.5, "formation_energy_eV_per_atom": -1.242, "structure_is_by_analogy": true}, {"formula": "RbNpS2", "space_group": "R-3m", "share_of_atoms": 0.5, "formation_energy_eV_per_atom": -1.922, "structure_is_from": "Alexandria"}], "energy_above_that_mixture_meV_per_atom": 78}, "notes_on_the_results": {"notes": ["The states at the Fermi level are averaged over about 0.1 eV. Its bands overlap so little that this average may be what gives it most of them, so they and the Sommerfeld coefficient are only rough.", "Through its 6 S, Cr shares edges with 2 Cr and 4 Np. Through its 6 S, Np shares edges with 4 Cr and 2 Np. That count leaves out Rb.", "The magnetic order is undecided, since the lowest states are too close to rank with confidence.", "It has no gap, as the valence and conduction bands overlap, by at least 0.20 eV. r²SCAN puts the filled 5f levels of neptunium too high and the empty ones too low, which can close a gap, and then makes its magnetic order unreliable."]}, "run_times": {"relaxation_and_ground_state": ["The learned potential PET-OMat, first guess at the structure, which DFT may not use (8 atoms): 8 s on 4 vCPUs (AMD EPYC).", "r²SCAN+rVV10 single point (8 atoms, 50 k-points, spin-polarised): 3.3 min on 4 vCPUs (Intel Xeon).", "r²SCAN+rVV10 single point, 16 runs (spin-polarised): from 12 s (8 atoms, 210 k-points, light settings) to 7.3 min (32 atoms, 60 k-points, light settings) on 16 vCPUs, summing to 23 min.", "r²SCAN+rVV10 relaxation, 4 runs (spin-polarised): from 63 s (8 atoms, 200 k-points, 4 steps) to 3.4 min (16 atoms, 48 k-points, 5 steps) on 16 vCPUs, summing to 8.7 min.", "r²SCAN+rVV10 single point with band energies, 3 runs (8 atoms, 504 k-points, spin-polarised): from 50 s (bands at 21 k-points) to 57 s (bands at 321 k-points) on 16 vCPUs (AMD EPYC), summing to 2.6 min.", "r²SCAN+rVV10 single point with density of states (8 atoms, 96 k-points, 768-point k-mesh for the density of states, spin-polarised): 21 s on 16 vCPUs (AMD EPYC).", "r²SCAN+rVV10+SOC single point with density of states (8 atoms, 96 k-points, 768-point k-mesh for the density of states): 2.0 min on 16 vCPUs (AMD EPYC).", "r²SCAN+rVV10+SOC single point with band energies, 2 runs (8 atoms, 96 k-points): 61 s (bands at 20 k-points) and 2.1 min (with a search for the band edges over many further k-points) on 16 vCPUs (AMD EPYC).", "Together these used 11 vCPU-hours."]}}